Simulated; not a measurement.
{"formula": "K2Rh2NpS6", "space_group": "C2/m", "property": "Mössbauer parameters", "of": {"nucleus": "237Np"}, "method": {"name": "r²SCAN", "program": "dft", "known_error": "In our tests its isomer shifts missed 6 measured ones by 6 mm/s on average, of a range of 92."}, "notes": ["The parameters are for atoms at rest. They are calculated with harder PAW data than usual. Velocities are for the γ ray of 59.54 keV. The coupling is eQVzz, for the ground level's tabulated quadrupole moment Q of +3886 mb (Stone, IAEA, INDC(NDS)-0833, 2021).", "The isomer shift is against NpAl₂, from the density at the nucleus by a straight line that is fitted to the measured shifts of 6 sites. So few sites, of which only one is in a metal, make the known error itself unsure. The one of Np(VI) was missed by 16 mm/s when it was left out of the fit. We haven't compared this nucleus's calculated couplings with measured ones.", "Spin–orbit coupling is left out, which can move the gradients at and beside Np. In our tests it moved some heavy elements' by next to nothing, and Bi's in Bi₂Se₃ by over half.", "The gradients are those of the magnetic state, whose order, uneven filling of the orbitals or slight distortion can give a site a gradient or an asymmetry that the structure's symmetry forbids.", "The remaining notes are on the crystal's structure and ground state.", "A partly filled 5f shell has several states in r²SCAN, and a calculation can end in one that is up to 0.1 eV per atom above the lowest, with another gap and another ranking of the magnetic orders.", "The ground state's moments on neptunium are the spins alone, without the orbital moments that spin–orbit coupling brings. The real moments on neptunium, and their order, may be quite different, or they may vanish.", "r²SCAN puts the filled 5f levels of neptunium too high and the empty ones too low, so the real gap may be much wider than r²SCAN's.", "r²SCAN can choose the wrong magnetic order, or give one to a crystal that really has none."], "caution": "The crystal's structure or ground state is in some doubt; see the notes after the results.", "structure": {"cell": {"a": 6.164, "b": 10.93, "c": 7.802, "beta": 104.31}, "sites": [["K", "4g", 0, 0.1588, 0], ["Rh", "4h", 0, 0.3339, 0.5], ["Np", "2c", 0, 0, 0.5], ["S", "4i", 0.3126, 0, 0.3143], ["S", "8j", 0.2382, 0.184, 0.6822]], "relaxed_in": "r²SCAN", "starting_structure": "a calculated one from the Alexandria database"}, "values": {"sites": {"Np": {"isomer_shift_mm_per_s": -5, "quadrupole_coupling_mm_per_s": null}}}, "ground_state": {"method": "r²SCAN", "program": "dft", "energy_above_hull_meV_per_atom": null, "magnetic_order": "antiferromagnetic", "kind_of_order_is_decided_in_this_method": false}, "notes_on_the_results": {"notes": ["At Np the calculation gives a quadrupole coupling eQVzz of +34.17 mm/s, from Vzz = +17.5 at 55° to its shortest bond (to S) and η = 0.13, with Vzz in 10²¹ V/m².", "No quadrupole coupling is given as a value, since the f shell may be partly filled, and this calculation can't be relied on for which of its orbitals are filled.", "No hyperfine field is given, since at Np it usually comes mostly from the 5f electrons' orbital moment, which needs spin–orbit coupling.", "The remaining notes are on the crystal's structure and ground state.", "The magnetic order is undecided, since the states that were compared may fill their orbitals differently.", "The gap can differ in other magnetic orders that lie close in energy.", "The f electrons can settle in several states here, and a plain start needn't reach the lowest. So after a first relaxation and search of the magnetic orders, the DFT code searched for it, on coarse settings and with no symmetry imposed. The r²SCAN structure and order were then found again, starting from that search's orbitals. A lower state may still exist, as in a larger cell. The crystal isn't compared with competing phases, since their orbitals weren't searched in that way. The ground state wasn't run with spin–orbit coupling."]}, "run_times": {"this_property": ["r²SCAN single point with electric field gradients (22 atoms, 80 k-points, spin-polarised, 800 eV cutoff): 4.9 min on 16 vCPUs (Intel Xeon)."]}}